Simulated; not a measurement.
{"formula": "KNaY2Cl8", "space_group": "P2/m", "property": "orbital make-up of the electronic states", "method": {"name": "r²SCAN+rVV10, with Löwdin's projections of the states", "program": "our DFT code", "known_error": "In our tests on 61 crystals, our DFT code and VASP agreed within 0.05 eV on a centre and 1 point on a share nine times in ten, but another choice of orbitals often changes a share by 10 to 60% of itself, and typically moves a centre by 0.1 eV, or by 0.3 for an early metal's d and 0.7 for a metal's p."}, "notes": ["Our DFT code projects the states on free atoms' orbitals, made orthogonal by Löwdin's method, and our own script averages over energy, so counts and shares are approximate.", "A shell's centre is the mean energy of the middle 80% of its filled states, over all its element's atoms, and its marks are the means around their 10% and 90% points. Its count includes its share of the bonds, so a formally empty shell has one too.", "Energies are from the valence-band top, and states are counted down to −17 eV. A shell may have gaps between its marks, so its centre is a mean and needn't be a level. Weight in a distant band can pull a mark far out, and the centre too.", "The shares of the highest filled and the lowest empty state are means over any states that are degenerate with them. Those within 0.3 eV can differ, since a flatter band nearby can outweigh that state.", "The rest of the states lies in shells that aren't named, such as most elements' outer s, or in no orbital, as between the atoms. Most metals' empty p shells aren't projected on, so their neighbours' counts and shares take in part of that weight.", "The d shell of Y is wide enough to take in part of the neighbours' states, so its weight in the filled states can be too high.", "The remaining notes are on the crystal's structure and ground state.", "The gap of a halide in r²SCAN+rVV10 is typically 25 to 35% too narrow, by our tests."], "structure": {"cell": {"a": 6.299, "b": 8.189, "c": 6.678, "beta": 92.55}, "sites": [["K", "1a", 0, 0, 0], ["Na", "1b", 0, 0.5, 0], ["Y", "2l", 0.5, 0.255, 0.5], ["Cl", "2m", 0.2733, 0, 0.6309], ["Cl", "2n", 0.2675, 0.5, 0.6461], ["Cl", "4o", 0.2638, 0.2694, 0.1752]], "relaxed_in": "r²SCAN+rVV10", "starting_structure": "a calculated one from the Alexandria database"}, "values": {"filled_shells": {"K 3p": {"electrons_per_atom": 6.0, "centre_eV": -10.63, "lower_mark_eV": -10.7, "upper_mark_eV": -10.6}, "Y 4d": {"electrons_per_atom": 1.6, "centre_eV": null, "lower_mark_eV": null, "upper_mark_eV": -0.9}, "Cl 3p": {"electrons_per_atom": 5.5, "centre_eV": -1.15, "lower_mark_eV": -2.3, "upper_mark_eV": -0.1}}, "shares_within_0.3_eV_of_the_valence_band_top_percent": {"Cl 3p": 98, "Y 4d": 1, "the rest": 1}, "shares_within_0.3_eV_of_the_conduction_band_bottom_percent": {"Y 4d": 83, "Cl 3p": 7, "the rest": 10}, "shares_of_the_highest_filled_state_percent": {"Cl 3p": 99, "the rest": 1}, "shares_of_the_lowest_empty_state_percent": {"Y 4d": 82, "Cl 3p": 6, "the rest": 12}}, "ground_state": {"method": "r²SCAN+rVV10", "program": "our DFT code", "energy_above_hull_meV_per_atom": 53, "magnetic_order": "none"}, "notes_on_the_results": {"notes": ["Part of Y 4d lies far down, among the s bands, which pull its lower mark down to −13.4 eV, and can pull its centre too, which comes out at −3.26 eV, so neither is given as a value.", "The highest energy at which K 3p holds most of the states is −10.55 eV, and the next band begins 7.70 eV above that."]}, "run_times": {"this_property": ["Our DFT code, r²SCAN+rVV10 single point with density of states (12 atoms, 48 k-points, 567-point k-mesh for the density of states): 77 s on 16 vCPUs (Intel Xeon)."]}}